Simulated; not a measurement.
{"formula": "Rb4CuSi2O7", "space_group": "P-1", "property": "relaxed structure and formation energy", "method": {"name": "r²SCAN", "program": "dft", "known_error": "On oxides and halides in our tests, it missed measured formation enthalpies by 0.07 eV per atom and volumes by 1% on average. Its competing phases and elements may have used any of our builds. Put on one zero, their energies agreed within 0.13 meV per atom in nine of ten, but about one magnetic run in fifty ended in another state."}, "notes": ["A learned potential took the relaxation's first steps, and DFT finished it. No distortion of lower symmetry was looked for, except any that an order of spins or orbitals brings, so the crystal may be unstable against one.", "The hull is built from a list of measured and predicted phases of these elements, in the same method. Most of those were relaxed by a learned potential and then loosely by DFT, which in a few left the potential's cell as it was.", "In our tests the cohesive energies of 22 transition metals missed by 0.4 eV per atom on average, and a compound carries its elements' errors in proportion.", "A label such as Rb1 counts that element's sites, in the structure's order.", "The formation energy is relative to bcc Rb, fcc Cu, diamond Si and O₂ molecules.", "Our list of phases has no other structure of this formula, so none was compared.", "Its gap is called direct or indirect in the zone of the magnetic cell, which is twice as large as the crystal's primitive cell and folds its bands.", "r²SCAN can choose the wrong magnetic order, or give one to a crystal that really has none."], "caution": "Some of these results are doubtful; see the notes after them.", "structure": {"cell": {"a": 6.279, "b": 7.131, "c": 7.156, "alpha": 114.57, "beta": 100.43, "gamma": 107.86}, "sites": [["Rb", "2i", 0.1804, 0.4204, 0.7791], ["Rb", "2i", 0.4357, 0.9567, 0.7235], ["Cu", "1a", 0, 0, 0], ["Si", "2i", 0.2825, 0.4202, 0.275], ["O", "1h", 0.5, 0.5, 0.5], ["O", "2i", 0.0245, 0.2599, 0.267], ["O", "2i", 0.2957, 0.6415, 0.2628], ["O", "2i", 0.3133, 0.2296, 0.0638]], "relaxed_in": "r²SCAN", "before_relaxation": {"source": "a calculated one from the Materials Project", "space_group": "P-1", "cell": {"a": 6.373, "b": 7.22, "c": 7.296, "alpha": 114.55, "beta": 100.23, "gamma": 108.12}, "sites": [["Rb", "2i", 0.1776, 0.4225, 0.7849], ["Rb", "2i", 0.4314, 0.9565, 0.7219], ["Cu", "1a", 0, 0, 0], ["Si", "2i", 0.2846, 0.4199, 0.2768], ["O", "1h", 0.5, 0.5, 0.5], ["O", "2i", 0.0266, 0.2589, 0.2676], ["O", "2i", 0.2975, 0.6415, 0.2656], ["O", "2i", 0.3169, 0.231, 0.0675]]}}, "values": {"formation_energy_eV_per_atom": -2.25, "energy_above_hull_meV_per_atom": 1, "cohesive_energy_eV_per_atom": 4.83, "band_gap_eV": 1.69, "gap_is_direct": false, "least_direct_gap_eV": 1.72, "density_g_per_cm3": 3.68, "volume_Å3_per_atom": 18.51, "magnetic_order": "antiferromagnetic", "kind_of_order_is_decided_in_this_method": true, "net_moment_μB_per_formula_unit": 0.0, "dimensions_of_bonding": 3, "is_polar": false, "nearest_neighbours_Å": {"Si–O": 1.59, "Cu–O": 1.96, "Rb–O": 2.79}, "neighbours": {"Rb1": "8 O at 2.82 to 3.50 Å and 3 Si (1 at 3.36, 1 at 3.45 and 1 at 3.49 Å)", "Rb2": "6 O at 2.79 to 3.17 Å", "Cu": "4 O (2 at 1.96 and 2 at 1.97 Å) [CuO₄ square, angles 80 to 100°]", "Si": "4 O (1 at 1.59, 2 at 1.65 and 1 at 1.66 Å) [SiO₄ tetrahedron, angles 100 to 116°]", "O1": "2 Si at 1.66 Å (180° apart) and 4 Rb at 3.17 Å", "O2": "1 Si at 1.65 Å, 1 Cu at 1.97 Å (Si–O–Cu 90°) and 3 Rb (1 at 2.86, 1 at 3.04 and 1 at 3.20 Å)", "O3": "1 Si at 1.59 Å and 5 Rb (4 at 2.79 to 2.97 and 1 at 3.50 Å)", "O4": "1 Si at 1.65 Å, 1 Cu at 1.96 Å (Si–O–Cu 90°) and 4 Rb at 2.82 to 3.02 Å"}, "shortest_distances_of_other_pairs_Å": {"Cu–Si": 2.56, "Si–Si": 3.31, "Rb–Cu": 3.58, "Rb–Rb": 3.63}, "lowest_mixture_of_other_formulas": [{"formula": "Rb2SiO3", "space_group": "P2_1/c", "share_of_atoms": 0.857, "formation_energy_eV_per_atom": -2.498, "structure_is_from": "the Materials Project"}, {"formula": "CuO", "space_group": "C2/c", "share_of_atoms": 0.143, "formation_energy_eV_per_atom": -0.771, "structure_is_from": "the Materials Project"}], "energy_above_that_mixture_meV_per_atom": 1}, "notes_on_the_results": {"notes": ["The lowest orders that were compared lie within 1 meV per magnetic atom of each other, so in this method the crystal would order only below about 10 K, if at all, unless other pairs of spins couple more strongly.", "Through its 4 O, Cu shares edges with 2 Si. Through its 4 O, Si shares an edge with 1 Cu, and a corner with 1 Si (Si–O–Si 180°). That count leaves out Rb.", "The relaxed crystal is itself among the listed phases, one from the Materials Project, and the Materials Project or the COD lists a sample in its space group.", "Without a U, the gap in r²SCAN of a compound with moments on an open d shell can be several times too narrow."]}, "run_times": {"relaxation_and_ground_state": ["r²SCAN single point, 15 runs (spin-polarised): from 7 s (14 atoms, 48 k-points, light settings) to 30 s (28 atoms, 90 k-points) on 16 vCPUs (AMD EPYC), summing to 3.0 min.", "r²SCAN single point (14 atoms, 48 k-points, light settings): 13 s on 4 vCPUs (AMD EPYC).", "r²SCAN relaxation (14 atoms, 48 k-points, spin-polarised, 5 steps): 13 s on 16 vCPUs (AMD EPYC).", "r²SCAN single point with band energies, 2 runs (28 atoms, 90 k-points, spin-polarised): 42 s (bands at 82 k-points) and 46 s (bands at 51 k-points) on 16 vCPUs (AMD EPYC).", "Together these used 76 vCPU-minutes."]}}